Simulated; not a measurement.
{"formula": "Bi2AmO4I", "space_group": "P4/mmm", "property": "Bader charges", "method": {"name": "r²SCAN, with Bader's analysis of the density", "program": "our DFT code", "known_error": "In our tests on over 100 crystals, our DFT code's and VASP's mean charges of an element differed by 0.01 e in the median, and by about 0.3 e at most, in perchlorates, where our DFT code's match a calculation with all the electrons."}, "notes": ["A Bader charge is not an oxidation state: in a salt it's usually smaller, and in an alloy it also counts how the atoms share the space.", "Our own script averages the atoms' charges, and gives any maximum of the density on a bond between two like atoms of a non-metal or metalloid to those atoms.", "The values leave out spin–orbit coupling.", "The remaining notes are on the crystal's structure and ground state.", "Nearly all the compounds of Am from which the hull is built are copies of like elements' compounds, so a missing competing phase is likelier than usual.", "A partly filled 5f shell has several states in r²SCAN, and a calculation can end in one that is up to 0.1 eV per atom above the lowest, with another gap and another ranking of the magnetic orders. In our tests against measurement, r²SCAN bound trivalent americium too weakly, by about 0.8 eV for each Am atom, and tetravalent by 0.4. So it can make americium divalent where it really isn't.", "The ground state's moments on americium are the spins alone, without the orbital moments that spin–orbit coupling brings. In trivalent americium, the usual kind, the orbital moment cancels the spin, so americium may really have no moment.", "r²SCAN puts the filled 5f levels of americium too high and the empty ones too low, so the real gap may be much wider than r²SCAN's, as it was by 1.5 to 2 eV in our tests of three dioxides.", "With spin–orbit coupling a gap in r²SCAN is usually too narrow, so it needn't be nearer the real one than the gap without.", "r²SCAN can choose the wrong magnetic order, or give one to a crystal that really has none."], "structure": {"cell": {"a": 3.963, "c": 9.734}, "sites": [["Bi", "2g", 0, 0, 0.2584], ["Am", "1c", 0.5, 0.5, 0], ["O", "4i", 0, 0.5, 0.1489], ["I", "1d", 0.5, 0.5, 0.5]], "relaxed_in": "r²SCAN", "starting_structure": "a guess, made by putting other elements into another crystal's structure, with its cell estimated from like compounds, by learned potentials and a fit to DFT's volumes"}, "values": {"mean_charges_e": {"Bi": 1.83, "Am": 2.12, "O": -1.28, "I": -0.65}, "mean_basin_volumes_Å3": {"Bi": 20.7, "Am": 17.1, "O": 13.4, "I": 40.7}}, "ground_state": {"method": "r²SCAN", "program": "our DFT code", "energy_above_hull_meV_per_atom": 0, "magnetic_order": "antiferromagnetic"}, "run_times": {"this_property": ["Our DFT code, r²SCAN single point with Bader charges (16 atoms, 400 k-points, spin-polarised): 80 s on 16 vCPUs (Intel Xeon)."]}}